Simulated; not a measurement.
{"formula": "YAlO3", "space_group": "P6_3/mmc", "property": "an insulator's quasiparticle gap, as photoemission measures it", "method": {"name": "G₀W₀, starting from the crystal as relaxed in r²SCAN", "program": "dft", "settings": {"start": "r²SCAN"}, "as_run": ["G₀W₀ from r²SCAN, by the DFT code, on the structure that r²SCAN relaxed in the DFT code, with the screening's full dependence on frequency and without spin–orbit coupling or phonons."], "by_quantity": ["band gap, least direct gap: G₀W₀ from r²SCAN"], "in_general": "One step of many-body perturbation theory corrects a starting functional's band edges for screened exchange and correlation. Excitons, phonons and spin–orbit coupling, which usually lower absorption edges, are left out. Started from r²SCAN it averaged 0.1 eV above 24 simple solids' measured gaps, and started from HSE06 0.3, scattering by 0.2. From r²SCAN, shallow filled d levels left gaps too narrow, by 1.4 eV in CuCl and 0.5 in ZnO, probably partly because our basis is incomplete. The DFT code calculates the quasiparticle levels. Our own scripts extrapolate them in plane waves and k-points, interpolate the corrections onto the crystal's denser bands, and for heavy atoms may estimate spin–orbit coupling from its effect in r²SCAN.", "caveats": ["This hexagonal YAlO₃ follows an early report. A later study finds that compound to hold carbonate."]}, "notes": ["G₀W₀ from r²SCAN, by the DFT code, on the structure that r²SCAN relaxed in the DFT code, with the screening's full dependence on frequency and without spin–orbit coupling or phonons."], "caution": "Some of these results are doubtful; see the notes after them.", "structure": {"cell": {"a": 3.456, "c": 11.365}, "sites": [["Y", "2a", 0, 0, 0], ["Al", "2c", "1/3", "2/3", 0.25], ["O", "2b", 0, 0, 0.25], ["O", "4f", "1/3", "2/3", 0.0916]], "relaxed_in": "r²SCAN", "starting_structure": "a calculated one from the Materials Project"}, "values": {"band_gap_by_G₀W₀_from_r²SCAN_in_eV": 6.19, "least_direct_gap_by_G₀W₀_from_r²SCAN_in_eV": 6.58, "excess_of_the_least_direct_gap_over_the_band_gap_by_G₀W₀_from_r²SCAN_in_eV": 0.39}, "notes_on_the_results": {"notes": ["Band gap by G₀W₀: 6.19 eV, indirect, from K to Γ. The least direct gap is 6.58 eV, at Γ.", "In r²SCAN, G₀W₀'s two edge states lie 4.37 eV apart. With bare exact exchange in place of r²SCAN's exchange and correlation they would lie 13.7 eV apart, so screening takes back 7.5 eV. The quasiparticles' weights Z are 0.79 at the top and 0.85 at the bottom.", "Convergence: 98 k-points, with the screening and the empty bands cut off at 100 eV, give an unconverged 5.59 eV. Extrapolating the mesh, from 54 and 98 points, changes that by −0.01 eV. Extrapolating the basis, by runs with harder PAW files and cutoffs of up to 260 eV on a coarser mesh, and by a remainder that is fitted to higher cutoffs in small cells, changes it by +0.60 eV. An edge lies between the mesh's points, where the correction is interpolated. The numerical error is about ±0.10 eV, mostly from the basis.", "Spin–orbit coupling changes r²SCAN's gap by under 0.02 eV."], "on_the_method": {"caveats": ["An edge lies between the mesh's points, where the correction is interpolated. The numerical error is about ±0.10 eV, mostly from the basis."], "uncertainty_of_the_calculation": {"band gap": "0.1 eV"}}}, "run_times": {"this_calculation": ["G₀W₀@r²SCAN quasiparticle energies with their ground state, 6 runs (10 atoms): from 6 s (9 k-points, 299 bands, 100 eV screening cutoff) to 68 s (54 k-points, 299 bands, 100 eV screening cutoff) on 4 vCPUs, summing to 3.3 min.", "r²SCAN single point with band energies (10 atoms, 98 k-points, bands at 24 k-points): 5 s on 4 vCPUs (AMD EPYC).", "r²SCAN+SOC single point with band energies (10 atoms, 98 k-points, with a search for the band edges over many further k-points): 6 s on 16 vCPUs (AMD EPYC).", "Together these used 15 vCPU-minutes."]}}